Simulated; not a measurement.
{"formula": "HgBeSe2", "space_group": "Pna2_1", "property": "point defect", "of": {"defect": "Be vacancy"}, "method": {"name": "r²SCAN supercell at one k-point, searched from several starting structures in PBEsol, corrected for its size, and set against HSE06's band edges", "program": "VASP 6.6.1, with our DFT code for the band edges and the permittivity, and pydefect 0.10.1 for the correction", "known_error": "This sort of defect wasn't checked systematically, but donors' levels deeper than 0.1 eV were 0.4 eV from measured ones on average, and anion vacancies' 0.6 eV, and localised holes were up to 0.8 eV too deep; formation energies were 0.5 eV off for Schottky and Frenkel pairs, nearly all in halides, and a like calculation of neutral oxygen vacancies was 0.8 eV off."}, "notes": ["Charges from +4 to −2 were calculated, in a supercell of 48 atoms whose images lie 9.5 Å apart. There, at one mean-value k-point, away from Γ, VASP relaxed 41 defect structures with PBEsol, and then, with r²SCAN, the best at each charge that the defect held. A relaxation stops, often at its first step in the second functional, once it is predicted to gain under 4 meV more in the first or 8 meV in the second, and that gain is counted. One that runs out of steps may have up to 50 meV left. The size correction (after Kumagai and Oba) uses a static permittivity of 13.3 to 14.6 by axis.", "At a charge of 0 or above, the vacancy's holes can bond the anions around it in many ways. So further starting structures brought those anions together, or moved one towards the empty site. The most promising new structures, if any, were also relaxed in r²SCAN, and count where it finds them clearly lower. A still lower one isn't ruled out.", "The remaining notes are on the crystal's structure and ground state.", "The gap in r²SCAN is typically 20 to 30% too narrow, by our tests.", "With spin–orbit coupling a gap in r²SCAN is usually too narrow, so it needn't be nearer the real one than the gap without."], "caution": "Some of these results are doubtful; see the notes after them.", "structure": {"cell": {"a": 6.797, "b": 8.027, "c": 6.567}, "sites": [["Hg", "4a", 0.0879, 0.1249, 0], ["Be", "4a", 0.0712, 0.6256, 0.0068], ["Se", "4a", 0.0536, 0.5962, 0.6653], ["Se", "4a", 0.1103, 0.1527, 0.5978]], "relaxed_in": "r²SCAN", "starting_structure": "a calculated one from the Alexandria database"}, "values": {"host_band_gap_eV": 1.92, "stable_charges": [2, 0, -1, -2], "transition_levels": [{"charges": "+2/0", "above_valence_band_eV": 0.4, "below_conduction_band_eV": 1.51}, {"charges": "0/-1", "above_valence_band_eV": null, "below_conduction_band_eV": null}, {"charges": "-1/-2", "above_valence_band_eV": 0.78, "below_conduction_band_eV": 1.14, "kind": "hole localised at the defect"}], "formation_energy_with_fermi_level_at_valence_band_top_eV": {"+4": 0.91, "+3": 0.73, "+2": 0.6, "+1": 1.32, "0": 1.41, "-1": 1.9, "-2": 2.68}, "formation_energy_with_fermi_level_in_mid_gap_eV": 0.76, "growth_for_these_energies": {"favours_the_defect": "most", "chemical_potentials_from_elements_at_0_K_eV": {"Be": -1.88}, "in_equilibrium_with": ["the phases into which the crystal would decompose, in its place", "elemental Se", "solid BeSe from the Materials Project"]}, "opposite_growth": {"chemical_potentials_from_elements_at_0_K_eV": {"Be": -1.35}, "in_equilibrium_with": ["the phases into which the crystal would decompose, in its place", "elemental Hg", "solid BeSe from the Materials Project", "solid HgSe from the Materials Project"], "adds_to_formation_energy_eV": 0.52}, "unpaired_electrons": {"+2": 0, "0": 0, "-1": 1, "-2": 0}, "capture_of_a_carrier": {"charge_before": -1, "captures": "electron", "zero_phonon_line_eV": 1.14, "relaxation_energy_eV": 0.47, "mean_phonon_energy_meV": 29, "huang_rhys_factor": 16.3, "classical_barrier_to_nonradiative_capture_eV": 0.25, "emission_peak_if_radiative_eV": 0.68, "emission_width_at_300_K_eV": 0.38}}, "ground_state": {"method": "r²SCAN", "program": "our DFT code", "energy_above_hull_meV_per_atom": 30, "magnetic_order": "none"}, "notes_on_the_results": {"notes": ["Aligned by the mean electrostatic potential, HSE06's valence-band top lies 0.29 eV below r²SCAN's, and its conduction-band bottom 0.18 eV above r²SCAN's, whose gap is 1.45 eV with the supercell's settings. These values leave out spin–orbit coupling, which narrows the ground state's gap by 0.10 eV. Unless it is said below, a deep level stays put while those edges move, so its depth changes by that edge's shift.", "The level (+2/0) takes more than one electron at once (negative U), and there the charge +1 lies 0.31 eV higher. The level (0/−1) isn't settled, since if the localised hole comes out too deep, it comes out too near the valence band. The crossing (0/−2) doesn't depend on that, and lies 0.63 eV above the valence-band top. At the level (−1/−2) the hole is localised on a single Se (one with 1 Be and 2 Hg neighbours). Its energy is taken from the orbital that it empties, in the distorted cell with that orbital filled, since r²SCAN would spread it out, and moves with the valence-band top from r²SCAN to HSE06.", "At a charge of −2, its 4 nearest Se (at first 2.23 to 2.26 Å away) move by under 0.05 Å on average. At a charge of 0, its 4 nearest Se (at first 2.23 to 2.26 Å away) move by up to 0.3 Å inwards, and two Se have formed a bond of 2.42 Å. At a charge of +2, one Se atom nearby moves 1.7 Å towards the site, and then has 2 Se at 2.37 Å. At a charge of −1 the defect has the localised hole. 44% of its orbital is on one Se, with 24% in all on two more Se nearby. The first Se's bond to Be, of 2.20 Å, lengthens by 0.04 Å, and its 2 bonds to Hg, of 2.57 Å, lengthen by between 0.07 and 0.10 Å. The Se moves 0.30 Å relative to those neighbours.", "At a charge of +4 it or the atoms near it can rearrange, but the best such structure that was found misses being stable by 0.31 eV where it comes nearest: one Se atom nearby moves 2.2 Å, into the empty site, and then has 3 Se at 2.38 to 2.41 Å.", "These energies put the crystal 30 meV per atom above its competing phases of other formulas, so it is taken as level with them, which narrows the chemical potentials' range or fixes them.", "At a charge of −1 the defect can capture an electron from the conduction-band bottom, which frees 1.14 eV. The atoms then move, by 5.5 amu^½ Å in mass-weighted distance, and give 0.47 eV to phonons, so the emission peaks at 0.68 eV. Of that relaxation, 0.13 eV is the correction for the cell's size, mostly for the ions' polarisation beyond it. The motion and its forces are only those within the cell. By the forces that set off that motion, the phonons' mean energy is 29 meV, and so the Huang–Rhys factor is 16. That makes the band 0.27 eV wide at half its height in the cold, and 0.38 eV at 300 K. The two states' parabolas cross 0.25 eV up, which is the classical barrier to capture without light. Any error in HSE06's gap passes into these energies. Stiff modes rule the phonons' mean energy, so the Huang–Rhys factor is a lower bound. In our tests in GaN, this method's emission peaks were 0.15 to 0.9 eV too low.", "These numbers aren't settled, and are only for information. Counted from the valence-band top, the runs put the level (0/−1) at 0.49 eV.", "With the Fermi level less than 0.58 eV below the conduction-band bottom its energy is below zero, so it would form until it had pushed the Fermi level back.", "The charge −1 is stable by only 0.14 eV, which is within this method's error, so it may not be stable at all. Only the nearest neighbours are listed, so longer bonds may be left out."]}, "run_times": {"this_property": ["Our DFT code, r²SCAN single point (16 atoms, 36 k-points): 16 s on 4 vCPUs (AMD EPYC).", "Our DFT code, HSE06 single point (16 atoms, 54 k-points): 5.3 min on 16 vCPUs (Intel Xeon).", "Our DFT code, r²SCAN single point with band energies (16 atoms, 54 k-points, bands at 4 k-points): 27 s on 4 vCPUs (AMD EPYC).", "Our DFT code, r²SCAN DFPT Γ-point phonons, permittivity and Born charges with their ground state (16 atoms, 72 k-points, further k-points of its own for the field's response): 3.0 min on 16 vCPUs (AMD EPYC).", "pydefect, finite-size charge corrections, 41 runs: 2 to 4 s each on 4 vCPUs (AMD EPYC), summing to 1.7 min.", "Its runs, timed or not, include those on the perfect crystal, and any on an element, but not those behind its hull of competing phases."]}}